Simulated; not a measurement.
{"formula": "TiVCr", "space_group": "I4mm", "property": "altermagnetism and spin splitting", "method": {"name": "r²SCAN", "program": "dft", "known_error": "Its classing of a given order agreed with a second analysis for all 137 antiferromagnets in our tests, so it is as sure as the calculated order and structure."}, "notes": ["In the calculated order, spins are opposed in all of the Cr–V pairs at 2.52 Å and in none of the Cr–Cr pairs at 3.05 Å. The real crystal's pattern can be another.", "The remaining notes are on the crystal's structure and ground state.", "r²SCAN puts the magnetic metals Cr, Fe and Co too low in energy beside many of their compounds, so one that has been made can seem unstable, most of all where that element is among its competing phases.", "r²SCAN can give a metal moments that are too large, or that the real one lacks, and can choose the wrong order."], "values": {"is_altermagnet": false, "largest_spin_moment_within_a_sphere_μB": 1.91}, "structure": {"cell": {"a": 3.052, "c": 9.322}, "sites": [["Ti", "2a", 0, 0, 0], ["V", "2a", 0, 0, 0.3139], ["Cr", "2a", 0, 0, 0.6747]], "relaxed_in": "r²SCAN", "starting_structure": "a calculated one from the Alexandria database"}, "ground_state": {"method": "r²SCAN", "program": "dft", "energy_above_hull_meV_per_atom": 60, "magnetic_order": "antiferromagnetic"}, "notes_on_the_results": {"notes": ["It isn't an altermagnet, since a translation takes one spin's atoms to the other's, which makes the two spins' bands the same at every k-point. None of the orders that were searched is one.", "The remaining notes are on the crystal's structure and ground state.", "The crystal's relaxation began in space group Cm with 3 atoms in the primitive cell, and ended within 0.03 Å of the higher symmetry of space group I4mm."]}}